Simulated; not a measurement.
{"formula": "Sr2InUO6", "space_group": "P2_1/c", "property": "effective masses", "method": {"name": "r²SCAN+U without spin–orbit coupling or phonons, as the bare bands' conductivity masses, averaged over each edge's carriers at 300 K", "program": "The DFT code and BoltzTraP2 26.3.1"}, "notes": ["A carrier's mass is the harmonic mean over directions.", "The distance to the next band is the least at one k-point, among the states within 0.1 eV of the edge.", "The moments are held in their order, which a real crystal may have lost at 300 K. Another order, even of nearly the same energy, can halve or double a heavy mass.", "Values are capped at 50 mₑ. A heavier mass is only rough, and the interpolation's noise can make it far too light.", "These masses can depend strongly on the U, and with the same U two codes differed by a quarter in one of our tests. Real carriers in such a crystal may hop as small polarons, which are left out.", "In reality an actinide's 5f bands are much changed by spin–orbit coupling and by correlation, which are left out, so the figures for any edge that is made of them are only a rough guide.", "Coordinates of k are in the reciprocal axes of the conventional cell.", "The remaining notes are on the crystal's structure and ground state.", "The ground state's moments on uranium are the spins alone, without the orbital moments that spin–orbit coupling brings. The real moments on uranium, and their order, may be quite different, or they may vanish.", "In our tests on UO₂, CeO₂ and CeF₃, the gap in r²SCAN+U was about 1 to 3 eV too narrow (against the measured gaps in Chen and Kaltsoyannis, J. Phys. Chem. C 126, 11426, 2022; Lukens et al., Chemical Science, 2023; and Itoh et al., Journal of Luminescence, 2009).", "With spin–orbit coupling a gap in r²SCAN+U is usually too narrow, so it needn't be nearer the real one than the gap without.", "r²SCAN+U can choose the wrong magnetic order, or give one to a crystal that really has none."], "caution": "Some of these results are doubtful; see the notes after them.", "structure": {"cell": {"a": 5.883, "b": 5.985, "c": 10.207, "beta": 124.99}, "sites": [["Sr", "4e", 0.2388, 0.0417, 0.749], ["In", "2a", 0, 0, 0], ["U", "2d", 0.5, 0, 0.5], ["O", "4e", 0.1624, 0.2053, 0.4545], ["O", "4e", 0.2467, 0.7098, 0.4515], ["O", "4e", 0.3405, 0.0291, 0.2515]], "relaxed_in": "r²SCAN+U (U = 1 eV on uranium)", "starting_structure": "a calculated one from the Alexandria database"}, "values": {"electron_mass_mₑ": 2.4, "electron_masses_by_direction_mₑ": {"along b": 1.4, "along a": 1.9, "normal to the ab plane": 25}, "electron_density_of_states_mass_mₑ": 3.2, "effective_density_of_conduction_states_at_300_K_per_cm3": 1.4e+20, "conduction_bottom_at": "zone-boundary point k = (0, 0.5, 0.5)", "distance_to_the_next_conduction_band_of_its_spin_eV": 0.07, "hole_mass_mₑ": "over 50", "hole_masses_by_direction_mₑ": {"along a": "over 50", "along b": "over 50", "normal to the ab plane": "over 50"}, "hole_density_of_states_mass_mₑ": 36, "effective_density_of_valence_states_at_300_K_per_cm3": 5.4e+21, "valence_top_at": "zone-boundary point k = (0, 0.5, 0.5)", "distance_to_the_next_valence_band_of_its_spin_eV": 1.13}, "ground_state": {"method": "r²SCAN+U", "program": "dft", "energy_above_hull_meV_per_atom": 0, "magnetic_order": "antiferromagnetic", "kind_of_order_is_decided_in_this_method": false}, "notes_on_the_results": {"notes": ["Holes, whose edge lies at the zone-boundary point k = (0, 0.5, 0.5): 540 mₑ along a, 10000 along b and 15000 normal to the ab plane, with a harmonic mean of 1500. Their density-of-states mass, with all bands and valleys, is 36.0 mₑ. At the edge's own wavevector, the next band of its spin lies 1.13 eV lower. Among the states within 0.1 eV of the edge, that vertical distance is no smaller.", "The remaining notes are on the crystal's structure and ground state.", "The magnetic order is undecided, since the lowest states are too close to rank with confidence.", "The gap depends on the order: in r²SCAN+U and on the same k-points, another state, with a net moment of 1.0 μB per formula unit, has a gap that is 0.11 eV narrower."], "on_the_method": {"known_error": "We have no test on magnets or on bands as narrow as its holes', whose masses depend strongly on the functional and the U, and whose real carriers often hop as small polarons."}}, "run_times": {"this_property": ["r²SCAN+U single point with band energies, 5 runs (20 atoms, 140 k-points, spin-polarised): from 2.4 min (bands at 101 k-points) to 4.0 min (bands at 320 k-points) on 16 vCPUs (Intel Xeon), summing to 16 min.", "BoltzTraP2, band interpolation and Boltzmann transport (20 atoms, 16 bands, 620 irreducible k-points): 12 s on 4 vCPUs (AMD EPYC).", "Together these used 4.2 vCPU-hours."]}}